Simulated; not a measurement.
{"formula": "Cs2Pa(BO3)2", "space_group": "R-3m", "property": "relaxed structure and formation energy", "method": {"name": "r²SCAN", "program": "dft", "known_error": "On compounds of Pa to Cm in our tests, with or without rVV10, it missed over 50 measured formation enthalpies by 0.07 to 0.08 eV per atom and 147 volumes by 2.2% on average. Its competing phases and elements may have used any of our builds. Put on one zero, their energies agreed within 0.13 meV per atom in nine of ten, but about one magnetic run in fifty ended in another state."}, "notes": ["A learned potential took the relaxation's first steps, and DFT finished it. No distortion of lower symmetry was looked for, except any that an order of spins or orbitals brings, so the crystal may be unstable against one.", "The values with spin–orbit coupling rest on a further run, with no atom moved and the spins started along c. All the others leave it out. With Pa to Cm we haven't tested the coupling's effect on the formation energy against measurement, and it can differ much between functionals and between programs.", "The hull is built from a list of measured and predicted phases of these elements, in the same method. Most of those were relaxed by a learned potential and then loosely by DFT, which in a few left the potential's cell as it was.", "In our tests the cohesive energies of Th to Cm missed by up to 1 eV per atom.", "Our list of phases has no other structure of this formula, so none was compared.", "Few compounds of Pa have been made, so a missing competing phase is likelier than usual.", "A partly filled 5f shell has several states in r²SCAN, and a calculation can end in one that is up to 0.1 eV per atom above the lowest, with another gap and another ranking of the magnetic orders.", "The moments on protactinium are the spins alone, without the orbital moment, which opposes the spin and is usually as large or larger. The real moments on protactinium, and their order, may be quite different, or they may vanish.", "Protactinium has no stable isotope, so this crystal is radioactive.", "Its gap is called direct or indirect in the zone of the magnetic cell, which is twice as large as the crystal's primitive cell and folds its bands. r²SCAN puts the filled 5f levels of protactinium too high and the empty ones too low, so the real gap may be much wider than r²SCAN's, as it was by 1.5 to 2 eV in our tests of three dioxides.", "With spin–orbit coupling a gap in r²SCAN is usually too narrow, so it needn't be nearer the real one than the gap without.", "r²SCAN can choose the wrong magnetic order, or give one to a crystal that really has none."], "caution": "Some of these results are doubtful; see the notes after them.", "values": {"formation_energy_eV_per_atom": -2.804, "energy_above_hull_meV_per_atom": 8, "cohesive_energy_eV_per_atom": 6.18, "band_gap_eV": 1.3, "gap_is_direct": false, "least_direct_gap_eV": 1.32, "density_g_per_cm3": 5.44, "volume_Å3_per_atom": 17.05, "magnetic_order": "antiferromagnetic", "kind_of_order_is_decided_in_this_method": false, "net_moment_μB_per_formula_unit": 0.0, "formation_energy_with_spin_orbit_eV_per_atom": -2.804, "band_gap_with_spin_orbit_eV": 1.17, "dimensions_of_bonding": 3, "is_polar": false, "nearest_neighbours_Å": {"B–O": 1.38, "Pa–O": 2.28, "Cs–O": 3.06}, "neighbours": {"Cs": "9 O (6 at 3.06 and 3 at 3.56 Å) [3 more O at 4.05 Å]", "Pa": "6 O at 2.28 Å [PaO₆ octahedron]", "B": "3 O at 1.38 Å", "O": "1 B at 1.38 Å, 1 Pa at 2.28 Å and 3 Cs (2 at 3.06 and 1 at 3.56 Å)"}, "shortest_distances_of_other_pairs_Å": {"Cs–B": 3.46, "Cs–Cs": 3.74}, "lowest_mixture_of_other_formulas": [{"formula": "CsBO2", "space_group": "R-3c", "share_of_atoms": 0.727, "formation_energy_eV_per_atom": -2.429, "structure_is_from": "the Materials Project"}, {"formula": "PaO2", "space_group": "Fm-3m", "share_of_atoms": 0.273, "formation_energy_eV_per_atom": -3.833, "structure_is_from": "the Materials Project"}], "energy_above_that_mixture_meV_per_atom": 8}, "structure": {"cell": {"a": 5.626, "c": 20.528}, "sites": [["Cs", "6c", 0, 0, 0.2117], ["Pa", "3a", 0, 0, 0], ["B", "6c", 0, 0, 0.3965], ["O", "18h", 0.1419, 0.8581, 0.6029]], "relaxed_in": "r²SCAN", "before_relaxation": {"source": "a calculated one from the Alexandria database", "space_group": "R-3m", "cell": {"a": 5.648, "c": 21.452}, "sites": [["Cs", "6c", 0, 0, 0.2149], ["Pa", "3a", 0, 0, 0], ["B", "6c", 0, 0, 0.394], ["O", "18h", 0.1424, 0.8576, 0.6053]]}}, "notes_on_the_results": {"notes": ["The lowest orders that were compared lie within 1 meV per magnetic atom of each other, so in this method the crystal would order only below about 10 K, if at all, unless other pairs of spins couple more strongly.", "Through its 6 O, Pa shares corners with 6 B. Through its 3 O, B shares corners with 3 Pa. That count leaves out Cs.", "The formation energy is relative to bcc Cs, tetragonal Pa, α-rhombohedral B and O₂ molecules.", "The magnetic order is undecided, since the lowest states are too close to rank with confidence.", "The gap depends on the order: in r²SCAN and on the same k-points, another state, with a net moment of 1.0 μB per formula unit, has a gap that is 0.15 eV narrower."]}, "run_times": {"relaxation_and_ground_state": ["The learned potential PET-MAD, first guess at the structure, which DFT may not use (11 atoms): 12 s on 4 vCPUs (AMD EPYC).", "r²SCAN single point, 6 runs: from 9 s (11 atoms, 4×4×4 k-mesh, light settings) to 26 s (11 atoms, 245 k-points, spin-polarised) on 4 vCPUs (Intel Xeon), summing to 1.7 min.", "r²SCAN single point, 3 runs (22 atoms, spin-polarised): from 4 s (32 k-points, light settings) to 9 s (128 k-points) on 16 vCPUs (AMD EPYC), summing to 17 s.", "r²SCAN relaxation (11 atoms, 108 k-points, spin-polarised, 7 steps): 12 s on 16 vCPUs (Intel Xeon).", "r²SCAN single point with band energies, 3 runs (22 atoms, spin-polarised): from 11 s (18 k-points, bands at 13 k-points) to 40 s (128 k-points, bands at 37 k-points) on 16 vCPUs, summing to 67 s.", "r²SCAN+SOC single point with band energies, 2 runs (22 atoms, 18 k-points): 43 s (bands at 13 k-points) and 55 s (with a search for the band edges over many further k-points) on 16 vCPUs (Intel Xeon).", "Together these used 59 vCPU-minutes."]}}